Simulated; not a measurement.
{"property": "adsorption energy", "adsorbate": "MeOH", "adsorbate_name": "methanol", "adsorbate_formula": "CH4O", "surface": "α-cristobalite SiO₂(101) with 4.9 single silanols per nm²", "series": ["Adsorption of water and the alcohols, ROH, on α-cristobalite SiO₂(101) with 4.9 single silanols per nm², changing the group R", "Adsorption of MeOH on hydroxylated crystalline oxides, changing the oxide", "Adsorption of MeOH on hydroxylated SiO₂, changing its form and face", "Adsorption of MeOH on the metals, nitrides and oxides that meet in selective deposition, changing the surface", "Adsorption of MeOH on α-cristobalite SiO₂(101), changing how the surface is ended"], "definition": "The energy of the slab with one adsorbate, less those of the relaxed clean slab and the free adsorbate, so that a negative one means binding. It has no zero-point, thermal or spin–orbit term.", "method": "Plane-wave PAW DFT, with a dipole correction and Gaussian smearing of 0.01 eV, extrapolated to none. r²SCAN+rVV10 relaxed the slabs at a cutoff of 570 eV with the Γ point. rev-vdW-DF2, RPBE-D3, HSE06-D3 and ωB97M-V are self-consistent single points on those structures, at 510 eV (570 for ωB97M-V). D3 is the dftd3 library's, with zero damping for RPBE and Becke–Johnson damping for HSE06. The free adsorbate is in a box, at Γ. The DFT code's cutoffs are the middle of a smooth edge, and its single points have its search for lower electronic states. The slab's runs have no spin, and that with the adsorbate was tested for a magnetic state.", "slab": "The slab was cut from the bulk crystal, with two sheets of tetrahedra. Its lowest layers are held at the bulk's places, and their cut bonds are capped with H. Its top was annealed with the learned potential PET-MAD-S 1.6, and r²SCAN+rVV10 then chose among several forms. Its cell has 64 O, 32 Si and 16 H, and one adsorbate on one side, which is 0.61 per nm².", "search": "The learned potential PET-MAD with D3 proposed poses from 80 starts and 48 further moves. DFT took a few steps in 10 trials, and went on to relax 4. The search was for the whole molecule, and didn't look for its reactions, whose products may lie much lower. Starts were put in contact, so a barrier may lie between the gas and a structure here.", "known_errors": "Against 14 measured energies of small molecules on hydroxylated silica, r²SCAN+rVV10 failed our check. It missed them by 0.51 eV on average (95% of their mean), mostly binding too strongly, and changes between like cases by 0.30 eV (326%). The other methods' errors in the energies were 83% in rev-vdW-DF2, 78% in RPBE-D3, 101% in HSE06-D3 and 93% in ωB97M-V. All but one of those cases set a powder against the best site of a small patch of glass, which has deep hollows and strained Si. They leave out additions across a Si–O bond, by a rule made after the first results. On quartz, the one crystal, r²SCAN+rVV10's error was 5%. In 76 adsorptions of molecules on silicon and, less often, its oxide and nitride, mostly weak ones, the mean differences from our values corrected to CCSD(T) were 8% (0.05 eV) for r²SCAN+rVV10, 10% for rev-vdW-DF2, 12% for ωB97M-V, 15% for RPBE-D3 and 17% for HSE06-D3. In 70 random cases, two searches that were at least as thorough as this one differed by over 0.05 eV in five (by up to 1.2 eV, or about 50%), and in a sixth only one of them found a minimum with the molecule whole. So a lower structure is missed in a few per cent or more. In 25 cases, 1.3 to 2 times the area moved the energy by 0.02 eV on average (1%), and 0.19 at most. In 27 cases on nine crystalline faces, a slab half as thick again moved it by 0.01 eV on average (1%) and 0.08 at most, but on rutile TiO₂(110) the thickness moved it by up to 0.3 eV (12%).", "adsorption_energy_eV": {"r²SCAN+rVV10": -0.82, "rev-vdW-DF2": -0.78, "RPBE-D3": -0.67, "HSE06-D3": -0.8, "ωB97M-V": -0.76}, "agreement": "The 5 functionals agree on the sign. They span 0.15 eV, or 18% of r²SCAN+rVV10's value.", "log10_of_the_desorption_rate_per_s": {"about": "Only an estimate, which takes the binding energy for the barrier. Its prefactor of 1e15 per second is assumed, and could be off by two or three powers of ten. Each 0.1 eV of error in the energy is about another, and r²SCAN+rVV10 mostly binds too strongly, so the true rate is probably higher, and may lie outside the range. A reaction may come first.", "150 °C": {"r²SCAN+rVV10": 5, "range_over_the_functionals": [5, 7]}, "300 °C": {"r²SCAN+rVV10": 8, "range_over_the_functionals": [8, 9]}}, "in_r²SCAN+rVV10": {"geometry": {"about": "A bond here is a distance within 0.4 Å of the sum of two covalent radii, or 0.3 Å with H.", "binding": "No atom of it is within bonding distance of the surface. It donates 1 hydrogen bond and accepts 2 hydrogen bonds.", "hydrogen_bonds_ang": [{"surface O–H···O": 1.75}, {"surface O–H···O": 1.81}, {"adsorbate O–H···O": 1.81}], "height_of_its_lowest_O_over_the_outermost_O_ang": 0.97, "its_most_changed_bonds_free_and_adsorbed_ang": {"O–H": [[0.96, 0.978]], "C–O": [[1.42, 1.433]], "C–H": [[1.095, 1.088], [1.095, 1.092], [1.088, 1.091]]}, "largest_move_in_the_slab_but_for_H_ang": {"O": 0.45}, "shortest_distance_to_its_periodic_images_ang": 11.1}, "parts_of_the_energy_eV": {"straining_the_slab": 0.25, "straining_the_adsorbate": 0.01, "joining_the_two_in_those_shapes": -1.08}, "rVV10's_term_within_the_whole_eV": -0.11, "bader_charges_e": {"net_on_the_adsorbate's_atoms": 0.03, "at_its_closest_bonds_before_and_after": {"surface H (which had bonds to 1 O)": [0.62, 0.64], "adsorbate O (which had bonds to 1 C and 1 H)": [-1.11, -1.19], "adsorbate H (which had bonds to 1 O)": [0.56, 0.63], "surface O (which had bonds to 1 H and 1 Si)": [-1.46, -1.45]}}, "dipole_of_the_free_adsorbate_debye": 1.6, "shift_of_the_vacuum_level_on_adsorption_eV": -0.36, "vibrations": {"about": "Harmonic and unscaled. The slab is fixed. Modes against the surface are rough, and those under 100 cm⁻¹ aren't listed.", "free_per_cm": [3829, 3113, 3035, 2982, 1507, 1494, 1472, 1373, 1172, 1082, 1041, 301], "adsorbed_per_cm": [3486, 3127, 3089, 3016, 1509, 1492, 1473, 1436, 1177, 1125, 1033, 756, 233, 190, 132, 101], "change_of_zero_point_energy_on_adsorption_eV": 0.07}, "other_relaxed_structures": [{"binding": "No atom of it is within bonding distance of the surface. It accepts 2 hydrogen bonds.", "energy_from_the_same_zero_eV": -0.63}], "structure": {"about": "In Å, from the slab's nearest atom, with z along the outward normal.", "cell_ang": [[12.857, 0.0, 0.0], [-2.052, 12.692, 0.0], [0.0, 0.0, 25.0]], "adsorbate": ["C -0.81 -1.50 1.99", "O -1.01 -1.31 0.59", "H 0.25 -1.45 2.25", "H -1.33 -0.70 2.51", "H -1.22 -2.47 2.31", "H -0.53 -2.01 0.11"], "nearest_atoms_of_the_slab": ["H 0.00 0.00 0.00", "H -2.39 -0.38 -0.13", "O 0.73 -3.04 -0.69", "H 1.63 -2.85 -0.39", "O 0.69 0.64 -0.26", "O -2.95 0.15 -0.72", "O -2.28 -1.86 -2.30", "Si 0.60 -3.64 -2.21", "O -0.94 -4.04 -2.47", "Si -3.12 -0.48 -2.21", "Si -2.41 -3.42 -2.70", "O 1.14 -2.54 -3.27", "Si 0.75 1.23 -1.75"]}}, "orbital_levels_from_the_vacuum_eV": {"about": "A thin slab's edges differ from a thick crystal's, and may be those of either face. An empty level within 1.2 eV of the vacuum is left out.", "r²SCAN+rVV10": {"clean_slab_over_the_whole_zone": {"highest_filled": -8.31, "lowest_empty": -1.59}, "free_adsorbate": {"highest_filled": -6.6}, "with_the_adsorbate_on_the_mesh": {"highest_filled": -7.62, "lowest_empty": -1.24, "shares_of_those_on_the_adsorbate": [0.81, 0.05]}}, "HSE06": {"clean_slab_over_the_whole_zone": {"highest_filled": -9.17, "lowest_empty": -1.4}, "free_adsorbate": {"highest_filled": -7.58}, "with_the_adsorbate_on_the_mesh": {"highest_filled": -8.54, "shares_of_those_on_the_adsorbate": [0.81]}}}, "runs_below": "They are those on the slab with its adsorbate, and any that ran out of memory. The references' had like inputs, and are left out with their warnings. The first steps were stopped after six on purpose, which the DFT code can call a failure.", "run_times": ["search for poses with the learned potential PET-MAD-S 1.6.0 and D3 (118 atoms): 1,241 s on 16 vCPUs (Intel Xeon).", "r²SCAN+rVV10 first steps from several poses in the DFT code, 3 runs (118 atoms): 108 to 273 s each on 8 vCPUs (AMD EPYC).", "r²SCAN+rVV10 relaxation, 4 runs (118 atoms): 21 to 59 s each on 8 vCPUs (AMD EPYC, Intel Xeon).", "r²SCAN+rVV10 forces at displaced structures, for vibrations, in the DFT code (118 atoms): 915 s on 8 vCPUs (AMD EPYC).", "r²SCAN+rVV10 single point, 3 runs (118 atoms): 69 to 110 s each on 8 vCPUs (AMD EPYC).", "rev-vdW-DF2 and RPBE single points (118 atoms): 24 s on 8 vCPUs (AMD EPYC).", "HSE06 single point (118 atoms): 18 s on one H200.", "ωB97M-V single point (118 atoms): 21 s on one H200."]}